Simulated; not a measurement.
{"formula": "Ba3MgTa2O9", "space_group": "P-3m1", "property": "an insulator's gap by self-consistent GW, the same whatever the starting functional", "method": {"name": "QSGW, starting from the crystal as relaxed in r²SCAN", "program": "VASP 6.6.1; our DFT code", "as_run": ["QSGW, by VASP on top of our DFT code's G₀W₀, on the structure that r²SCAN relaxed in our DFT code, without spin–orbit coupling or phonons. Starting from HSE06, the levels and orbitals are iterated in both G and the screening."], "by_quantity": ["band gap, least direct gap: QSGW"], "in_general": "Quasiparticle self-consistent GW iterates the levels and orbitals until they reproduce themselves, so it doesn't depend on the starting functional. Its screening lacks the attraction between electrons and holes and is too weak, so its gaps were 0.55 eV wider than measured ones on average over 154 crystals (Großmann and colleagues, 2025). Spin–orbit coupling and phonons, which both narrow gaps, are left out. Our DFT code calculates the first step and VASP the further cycles. Our own scripts extrapolate the first step in plane waves and k-points, add the cycles' change, corrected for their coarse mesh, and interpolate onto denser bands."}, "notes": ["QSGW, by VASP on top of our DFT code's G₀W₀, on the structure that r²SCAN relaxed in our DFT code, without spin–orbit coupling or phonons. Starting from HSE06, the levels and orbitals are iterated in both G and the screening.", "Spin–orbit coupling on Ta can narrow the gap by tenths of an eV or more where its p or d states form a band edge, above all a degenerate one."], "values": {"band_gap_by_QSGW_in_eV": 6.58, "least_direct_gap_by_QSGW_in_eV": 6.83}, "structure": {"cell": {"a": 5.781, "c": 7.102}, "sites": [["Ba", "1a", 0, 0, 0], ["Ba", "2d", "1/3", "2/3", 0.3363], ["Mg", "1b", 0, 0, 0.5], ["Ta", "2d", "1/3", "2/3", 0.823], ["O", "3e", 0.5, 0, 0], ["O", "6i", 0.1719, 0.8281, 0.6752]], "relaxed_in": "r²SCAN", "starting_structure": "a measured one from the Crystallography Open Database"}, "notes_on_the_results": {"notes": ["Band gap by QSGW: 6.58 eV, indirect, from A to Γ. The least direct gap is 6.83 eV, at Γ.", "Between the two edge states HSE06 gives a gap of 4.88 eV, one step of GW from it gives 5.77 and QSGW gives 6.58."], "on_the_method": {"caveats": ["The numerical error is about ±0.13 eV, its largest part from the first step's extrapolations."], "uncertainty_of_the_calculation": {"band gap": "0.13 eV"}}}, "run_times": {"this_calculation": ["Our DFT code, G₀W₀@HSE06 quasiparticle energies with their ground state (15 atoms, 18 k-points, 527 bands, 100 eV screening cutoff): 24 min on 4 vCPUs (AMD EPYC).", "Our DFT code, G₀W₀@HSE06 quasiparticle energies with their ground state (15 atoms, 36 k-points, 527 bands, 100 eV screening cutoff): 3.2 min on 16 vCPUs (AMD EPYC).", "Our DFT code, G₀W₀@r²SCAN quasiparticle energies with their ground state, 3 runs (15 atoms, 2×2×2 k-mesh): from 56 s (527 bands, 100 eV screening cutoff) to 9.3 min (1,063 bands, 165 eV screening cutoff) on 4 vCPUs (AMD EPYC), summing to 12 min.", "Our DFT code, G₀W₀@r²SCAN quasiparticle energies with their ground state (15 atoms, 2×2×2 k-mesh, 2,031 bands, 260 eV screening cutoff): 19 min on 16 vCPUs (Intel Xeon).", "Our DFT code, r²SCAN single point with band energies (15 atoms, 4×4×4 k-mesh, bands at 7 k-points): 5 s on 4 vCPUs (AMD EPYC)."]}}